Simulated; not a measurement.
{"formula": "TiPdCuAl", "space_group": "F-43m", "property": "plasma frequency and Fermi velocity", "method": {"name": "r²SCAN", "program": "The DFT code and BoltzTraP2 26.3.1", "known_error": "In our tests on 28 metals, its plasma frequencies missed the measured ones by 13% in the median and were mostly too high, most of all in the magnets Fe and FeSn, at 1.7 and 2.6 times the measured."}, "notes": ["BoltzTraP2 interpolated the bands from 120 irreducible k-points. The sums over the Fermi surface are at 300 K, without spin–orbit coupling. The plasma frequency is Drude's, unscreened. All electrons are taken to have one mean free path λ, which isn't calculated. Correlations that make electrons heavier are left out."], "values": {"plasma_frequency_eV": 3.32, "rms_fermi_velocity_1e5_m_per_s": 3.62, "resistivity_times_mean_free_path_1e-16_ohm_m2": 16.9}, "structure": {"cell": {"a": 6.106}, "sites": [["Ti", "4a", 0, 0, 0], ["Pd", "4c", 0.25, 0.25, 0.25], ["Cu", "4d", 0.75, 0.75, 0.75], ["Al", "4b", 0.5, 0.5, 0.5]], "relaxed_in": "r²SCAN", "starting_structure": "a calculated one from the Alexandria database"}, "ground_state": {"method": "r²SCAN", "program": "dft", "energy_above_hull_meV_per_atom": 0, "magnetic_order": "none"}, "notes_on_the_results": {"notes": ["On their own k-mesh, these sums have 0.46 states per eV and atom at the Fermi level."]}, "run_times": {"this_property": ["r²SCAN single point with band energies, 3 runs (4 atoms, 9×9×9 k-mesh): from 7 s (bands at 56 k-points) to 15 s (bands at 320 k-points) on 4 vCPUs (AMD EPYC), summing to 31 s.", "BoltzTraP2, band interpolation and Boltzmann transport, 2 runs (4 atoms, 3 bands): 4 s (56 irreducible k-points) and 5 s (120 irreducible k-points) on 4 vCPUs (Intel Xeon).", "Together these used 2.7 vCPU-minutes."]}}